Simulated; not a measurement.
{"material": "amorphous SiO₂/largely crystalline HfO₂ with an oxide layer of 75% La and 25% Sn", "family": "dipole layers between amorphous silica and largely crystalline hafnia", "design": {"dopant": "Sn", "codopant": "La", "share": 75}, "added_cations_1e14_per_cm2": {"La": 5.44, "Sn": 1.81}, "method": "Learned potentials made this structure. NEP89 quenched the two films, and PET-MAD relaxed them, and then, with every mass set to 25 u, melted the middle of the stack at 5000 K, held it at 3200 K for 4.5 ps, cooled it to 1400 K in 9 ps and then to 100 K, and relaxed it. r²SCAN at 500 eV (PAW, Γ point, dipole correction) then relaxed it for up to 12 steps, towards 0.12 eV/Å. Atoms tagged 0 stayed where the potentials put them, and those tagged 2 moved as one body. The undoped stacks' and crystalline oxides' values were calculated beforehand in the DFT code, with the same PAW files. A threshold shift is the vacuum step of a blank, which is the same stack with a layer of HfO₂, less this stack's.", "check_against_measurements": "This method missed its check: for six elements, differences between mean shifts were 0.32 V off, where 0.25 was allowed and predicting no change gives 0.44. That supports a large change's direction, and not its size. The other quantities are unchecked. No measured shift was compared for Sn.", "limits": "There is no silicon channel, gate metal or fixed charge, and the layer was put at the interface by hand. The potentials have no explicit long-range electrostatics. PET-MAD's energies favour large dipoles more than r²SCAN's do, so it probably exaggerates differences between layers. The slab's free faces can set its gap. The melt's height is fixed by an assumed volume for each oxide, which the added thickness mostly repeats.", "note": "This is one small glass. Its step scatters from glass to glass by 0.6 to 1.2 V, depending on the layer, so only the mean of many is a prediction. A state's shares are as the DFT code divides it among the atoms, and another division would give other shares.", "zero_of_the_shifts": "The blank only adds HfO₂ to HfO₂, which should shift nothing, yet its vacuum step lies 0.26 ± 0.05 V from that of the stack with no layer, for an unknown cause. So the zero of these shifts is unsure by about that much, and those from the blank were mostly more negative than the measured ones.", "threshold_shift_of_all_cells_V": {"mean": -0.511, "standard_error": 0.065, "cells": 123, "mean_from_the_stack_with_no_layer": -0.237}, "r2SCAN": {"vacuum_step_hafnia_less_silica_eV": 0.103, "slab_gap_eV": 3.415, "highest_filled_state_shares": {"Si": 0.0, "O": 0.95, "Hf": 0.04, "La": 0.0, "Sn": 0.0}, "lowest_empty_state_shares": {"Si": 0.06, "O": 0.54, "Hf": 0.01, "La": 0.14, "Sn": 0.25}, "threshold_shift_V": -2.245, "largest_force_left_eV_per_angstrom": 0.514, "dopants": {"La": {"effective_coordination_number": 5.62, "oxygen_bond_angstrom": 2.438, "share_of_its_oxygens_on_Si": 0.54, "share_of_its_oxygens_on_Hf": 0.46}, "Sn": {"effective_coordination_number": 5.01, "oxygen_bond_angstrom": 2.032, "share_of_its_oxygens_on_Si": 0.55, "share_of_its_oxygens_on_Hf": 0.27}}, "Si_O_Si_bridges": 39, "oxygens_on_one_Si": 18, "O_O_bonds": 0}, "structure_from_the_learned_potentials": {"cell_angstrom": [10.5, 10.5, 30.0], "elements": "Si Si O O O Si O Si Si O O Si O O Si O O O O O O Si O O Si Si Si Si O O O Si O O O O Si O Si O O O O O Si O O O Si O O Si O Si O O Si O O O Si O Si O O O O O Si O Si O Hf O Hf O O O O O O O O O Hf Hf Hf Hf O O O O O O O Hf Hf Hf O O O O O Hf Hf O O O O Hf O Hf O O O Hf O Hf Hf O Hf O O Hf O O O O Hf Hf Hf O Hf O O O O O Hf O Hf O O O O La O O La O O Sn O O O O La O La Sn La O O La O", "tags": "110100111011100001001011010000100110001000000011011111000101111100111011111111111121212121222112112221222221222212122122121212212121112121111222111111111111111111111", "positions_angstrom": [[9.807, 7.713, 12.869], [5.689, 7.495, 9.785], [6.332, 1.3, 5.482], [6.158, 3.857, 11.129], [5.314, 8.679, 8.69], [4.929, 1.329, 6.336], [4.076, 1.661, 12.496], [7.746, 3.692, 10.828], [0.783, 10.489, 12.944], [9.841, 3.925, 7.209], [1.16, 3.439, 11.896], [8.347, 9.911, 16.596], [2.226, 5.023, 10.198], [1.359, 10.039, 5.729], [8.41, 9.022, 7.676], [3.289, 8.158, 5.909], [5.456, 6.79, 6.705], [8.583, 4.648, 11.801], [3.045, 9.826, 7.922], [9.927, 9.384, 7.247], [4.435, 6.546, 10.321], [8.284, 3.799, 7.671], [2.909, 2.398, 10.32], [1.338, 10.394, 14.495], [10.483, 0.13, 6.374], [1.797, 3.242, 15.803], [7.74, 1.018, 6.256], [6.879, 6.454, 7.4], [4.402, 2.863, 6.416], [0.426, 1.409, 7.244], [7.881, 2.05, 13.586], [3.821, 6.833, 6.688], [3.861, 0.31, 5.646], [4.219, 0.268, 14.778], [7.949, 10.156, 11.881], [8.003, 7.577, 7.071], [0.567, 2.962, 7.635], [3.082, 6.84, 8.166], [1.614, 3.447, 10.401], [7.867, 2.301, 7.243], [8.279, 9.181, 9.268], [9.19, 0.723, 5.503], [6.716, 6.516, 9.019], [3.444, 5.372, 6.062], [4.472, 10.071, 8.695], [1.948, 3.514, 7.061], [7.046, 9.192, 16.006], [4.114, 0.058, 10.235], [2.856, 9.693, 6.291], [8.788, 7.64, 14.115], [8.273, 2.111, 11.028], [3.374, 5.75, 9.323], [6.455, 8.213, 11.033], [4.07, 1.735, 14.17], [8.104, 3.951, 9.263], [0.556, 2.949, 9.254], [3.469, 4.04, 7.011], [0.15, 9.065, 12.642], [7.447, 10.14, 7.038], [3.863, 7.691, 18.632], [8.422, 1.19, 12.354], [1.964, 0.323, 11.869], [1.998, 6.796, 13.832], [2.777, 8.185, 13.372], [3.98, 4.497, 8.516], [5.157, 0.792, 7.869], [0.483, 6.578, 13.145], [10.068, 1.061, 12.733], [3.241, 1.061, 11.2], [7.414, 4.981, 6.975], [7.993, 8.874, 10.854], [8.952, 7.714, 11.458], [7.639, 6.662, 20.432], [6.168, 5.348, 20.097], [7.626, 1.381, 20.382], [3.951, 10.387, 18.736], [2.385, 2.611, 20.822], [4.096, 5.128, 18.763], [9.432, 7.922, 20.876], [2.958, 5.55, 13.592], [4.126, 2.582, 18.906], [9.331, 5.408, 20.509], [2.388, 9.587, 24.509], [5.83, 7.801, 20.8], [2.385, 2.903, 22.984], [2.39, 3.888, 19.143], [5.885, 8.152, 22.989], [0.53, 0.132, 16.498], [4.136, 6.749, 22.503], [5.87, 2.65, 20.833], [9.387, 9.583, 24.514], [7.635, 9.271, 22.697], [2.385, 1.527, 24.456], [9.304, 0.132, 20.463], [2.288, 0.078, 20.568], [4.138, 0.238, 24.081], [2.359, 9.174, 19.044], [9.492, 3.957, 19.128], [2.386, 6.777, 24.459], [0.636, 9.27, 22.694], [0.639, 6.75, 22.502], [0.625, 2.688, 18.947], [0.636, 4.02, 22.691], [5.886, 2.904, 22.984], [7.637, 0.236, 24.082], [2.384, 4.336, 24.51], [7.634, 6.751, 22.503], [2.445, 7.882, 20.792], [4.135, 1.5, 22.5], [7.636, 5.487, 24.082], [0.638, 1.499, 22.498], [9.386, 2.903, 22.983], [0.632, 7.873, 18.908], [5.887, 4.332, 24.513], [6.026, 0.182, 20.216], [4.136, 5.487, 24.084], [7.637, 1.499, 22.499], [9.444, 9.076, 19.135], [0.637, 5.486, 24.081], [9.386, 6.774, 24.457], [0.608, 1.276, 20.382], [4.136, 4.021, 22.696], [2.419, 5.342, 20.623], [9.386, 8.153, 22.988], [0.579, 10.465, 18.608], [4.139, 9.273, 22.692], [9.386, 1.523, 24.452], [2.657, 3.975, 16.958], [2.387, 8.153, 22.986], [4.147, 1.169, 20.345], [0.637, 0.238, 24.08], [8.706, 5.104, 17.755], [4.139, 6.553, 20.313], [9.396, 2.648, 20.876], [5.885, 9.581, 24.518], [8.482, 4.737, 14.988], [9.387, 4.334, 24.511], [9.614, 8.865, 16.928], [5.786, 3.761, 18.929], [1.096, 1.951, 16.43], [0.693, 6.486, 20.377], [5.887, 1.521, 24.451], [7.637, 4.021, 22.694], [5.883, 6.772, 24.459], [1.836, 7.041, 15.461], [9.96, 6.176, 16.341], [5.264, 2.839, 14.358], [0.745, 5.18, 18.728], [5.82, 9.15, 18.374], [7.983, 10.407, 18.143], [9.157, 0.549, 15.813], [6.717, 3.999, 15.128], [2.182, 9.447, 16.864], [7.82, 7.821, 18.836], [4.641, 8.023, 15.669], [5.734, 5.608, 14.366], [9.902, 3.686, 13.332], [7.657, 2.811, 18.912], [6.449, 7.872, 14.181], [3.049, 9.135, 15.118], [3.95, 5.89, 16.446], [5.875, 4.2, 16.913], [2.759, 2.62, 14.588], [4.43, 4.312, 12.383], [0.719, 4.303, 15.26]]}, "structure_after_r2SCAN": {"cell_angstrom": [10.5, 10.5, 30.0], "elements": "Si Si O O O Si O Si Si O O Si O O Si O O O O O O Si O O Si Si Si Si O O O Si O O O O Si O Si O O O O O Si O O O Si O O Si O Si O O Si O O O Si O Si O O O O O Si O Si O Hf O Hf O O O O O O O O O Hf Hf Hf Hf O O O O O O O Hf Hf Hf O O O O O Hf Hf O O O O Hf O Hf O O O Hf O Hf Hf O Hf O O Hf O O O O Hf Hf Hf O Hf O O O O O Hf O Hf O O O O La O O La O O Sn O O O O La O La Sn La O O La O", "tags": "110100111011100001001011010000100110001000000011011111000101111100111011111111111121212121222112112221222221222212122122121212212121112121111222111111111111111111111", "positions_angstrom": [[9.939, 7.517, 12.653], [5.67, 7.487, 9.771], [6.332, 1.3, 5.482], [6.226, 3.831, 11.112], [5.314, 8.679, 8.69], [4.929, 1.329, 6.336], [4.054, 1.476, 12.309], [7.791, 3.637, 10.816], [0.779, 10.366, 12.685], [9.841, 3.925, 7.209], [1.359, 3.317, 11.855], [8.516, 9.672, 16.19], [2.227, 4.993, 10.162], [1.359, 10.039, 5.729], [8.41, 9.022, 7.676], [3.289, 8.158, 5.909], [5.456, 6.79, 6.705], [8.688, 4.531, 11.795], [3.045, 9.826, 7.922], [9.927, 9.384, 7.247], [4.434, 6.533, 10.307], [8.284, 3.799, 7.671], [2.957, 2.334, 10.129], [1.468, 10.245, 14.149], [10.483, 0.13, 6.374], [1.854, 3.079, 15.495], [7.74, 1.018, 6.256], [6.879, 6.454, 7.4], [4.402, 2.863, 6.416], [0.426, 1.409, 7.244], [7.907, 2.023, 13.538], [3.821, 6.833, 6.688], [3.861, 0.31, 5.646], [4.303, 0.044, 14.536], [7.945, 10.092, 11.879], [8.003, 7.577, 7.071], [0.567, 2.962, 7.635], [3.082, 6.84, 8.166], [1.688, 3.396, 10.334], [7.867, 2.301, 7.243], [8.279, 9.181, 9.268], [9.19, 0.723, 5.503], [6.716, 6.516, 9.019], [3.444, 5.372, 6.062], [4.472, 10.071, 8.695], [1.948, 3.514, 7.061], [7.214, 8.939, 15.633], [4.147, -0.027, 10.21], [2.856, 9.693, 6.291], [9.082, 7.3, 13.993], [8.243, 2.034, 10.977], [3.369, 5.753, 9.319], [6.428, 8.211, 11.018], [4.103, 1.51, 13.97], [8.104, 3.951, 9.263], [0.556, 2.949, 9.254], [3.469, 4.04, 7.011], [0.129, 8.95, 12.364], [7.447, 10.14, 7.038], [4.079, 7.372, 18.099], [8.445, 1.126, 12.295], [1.845, 0.256, 11.522], [2.106, 6.679, 13.505], [2.878, 8.028, 12.946], [3.98, 4.497, 8.516], [5.157, 0.792, 7.869], [0.674, 6.425, 12.681], [10.076, 0.983, 12.599], [3.192, 0.986, 11.035], [7.414, 4.981, 6.975], [7.981, 8.832, 10.833], [8.846, 7.579, 11.395], [8.003, 6.202, 19.781], [6.357, 5.003, 19.751], [7.884, 1.01, 19.839], [4.205, 10.084, 18.248], [2.679, 2.251, 20.326], [4.374, 4.824, 18.287], [9.725, 7.541, 20.335], [3.121, 5.436, 13.51], [4.409, 2.294, 18.441], [9.723, 4.993, 20.275], [2.67, 9.219, 23.983], [6.105, 7.456, 20.215], [2.668, 2.535, 22.458], [2.671, 3.556, 18.703], [6.167, 7.784, 22.463], [0.661, -0.035, 16.088], [4.418, 6.38, 21.977], [6.169, 2.29, 20.311], [9.67, 9.215, 23.988], [7.918, 8.902, 22.171], [2.667, 1.159, 23.93], [9.577, -0.202, 20.06], [2.545, -0.264, 20.076], [4.42, -0.131, 23.555], [2.616, 8.873, 18.541], [9.729, 3.643, 18.806], [2.668, 6.409, 23.933], [0.918, 8.902, 22.168], [0.921, 6.381, 21.976], [0.906, 2.413, 18.518], [0.918, 3.652, 22.165], [6.168, 2.536, 22.458], [7.919, -0.132, 23.556], [2.666, 3.967, 23.984], [7.917, 6.382, 21.977], [2.692, 7.551, 20.27], [4.417, 1.131, 21.974], [7.919, 5.119, 23.556], [0.921, 1.13, 21.972], [9.669, 2.534, 22.457], [0.864, 7.567, 18.353], [6.17, 3.963, 23.987], [6.275, -0.164, 19.758], [4.418, 5.119, 23.558], [7.92, 1.13, 21.973], [9.7, 8.808, 18.705], [0.919, 5.118, 23.555], [9.669, 6.406, 23.93], [0.891, 0.948, 19.899], [4.419, 3.653, 22.17], [2.657, 5.016, 20.111], [9.669, 7.784, 22.462], [0.789, 10.218, 18.16], [4.422, 8.905, 22.166], [9.668, 1.154, 23.926], [2.869, 3.599, 16.61], [2.67, 7.785, 22.46], [4.422, 0.84, 19.845], [0.919, -0.131, 23.554], [8.631, 5.182, 17.996], [4.439, 6.239, 19.816], [9.648, 2.291, 20.362], [6.168, 9.213, 23.992], [8.668, 4.449, 15.031], [9.669, 3.965, 23.985], [9.826, 8.674, 16.496], [6.069, 3.478, 18.498], [0.871, 1.896, 15.933], [0.968, 6.182, 19.883], [6.17, 1.153, 23.925], [7.919, 3.653, 22.168], [6.166, 6.404, 23.933], [1.845, 7.077, 15.08], [10.102, 6.067, 16.267], [5.289, 2.593, 14.136], [0.884, 4.891, 18.193], [6.064, 8.798, 17.967], [8.222, 10.204, 17.738], [9.28, 0.269, 15.316], [6.933, 3.59, 14.712], [2.372, 9.354, 16.448], [8.095, 7.623, 18.355], [4.8, 7.699, 15.18], [5.965, 5.241, 13.97], [10.082, 3.589, 13.285], [7.949, 2.512, 18.409], [6.715, 7.469, 13.857], [3.201, 8.85, 14.748], [4.18, 5.541, 16.007], [6.105, 3.915, 16.489], [2.772, 2.403, 14.296], [4.368, 4.056, 12.245], [0.963, 4.339, 15.028]]}, "run_times": ["melt and quench of 2 cells with the learned potential PET-MAD, 64 runs (165 atoms): 2,073 to 5,273 s each on 4 vCPUs (AMD EPYC, Intel Xeon).", "r²SCAN relaxation, 128 runs (165 atoms): 131 to 2,076 s each on 16 vCPUs (AMD EPYC, Intel Xeon).", "HSE06 single point, 4 runs (165 atoms): 405 to 463 s each on 16 vCPUs (AMD EPYC)."]}